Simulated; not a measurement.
{"molecule": "ScCl3(py)", "what": "The cross section and rate for the ionisation of trichloro(pyridine)scandium by electrons, with its polarisability, in the gas", "formula": "C5H5Cl3NSc", "ligands": {"py": "pyridine"}, "about": "Each species is calculated as one molecule in vacuum, in its lowest form found. Molecules are chosen to fill series, and some have never been made.", "series": ["The ions of MCl3(py), in the gas", "The ions of ScCl3L (L neutral), in the gas"], "method": {"structure": "The lowest form found of the neutral, a singlet, from starts that the learned potential OrbMol-v2 proposed. It was relaxed in ωB97X-D3(BJ), in PySCF.", "cross_section": "The binary-encounter-Bethe (BEB) model of Kim and Rudd (Phys. Rev. A 50, 3954), a formula with no fitted constant, on the binding and kinetic energies of Hartree–Fock orbitals from PySCF 2.15.1. Those are in def2-TZVP. The level with the largest share (95%) of the orbital that ωB97X-D3(BJ)'s ion lacks is moved to ωB97M-V's vertical ionisation energy, as is any that lies above that, and the others keep Hartree–Fock's energies, which are often too deep. The rates depend strongly on those levels, so they're rougher than the peak. It's the total over all the ions that a collision gives, but leaves out excitation followed by autoionisation. Orbitals of like energies are listed together. Atoms beyond Ne have that basis uncontracted, and SBKJC core potentials, after Huo and Kim (Chem. Phys. Lett. 319, 576). Ionisation from those cores is left out.", "on_G₀W₀'s_levels": "The same sum, on ωB97X-D3(BJ)'s orbitals in that basis, with their binding energies from PySCF's G₀W₀ (density-fitted, by analytic continuation), and with no level moved. Each estimates a band of the photoelectron spectrum, without spin–orbit coupling, though beyond about 20 eV a real band often breaks up into satellites. Levels that DFT puts deeper than 40 eV only keep DFT's energies, and are marked so. A level's make-up is Löwdin's, in the free atoms' orbitals.", "dipole_and_polarisability": "ωB97M-V without its VV10 term, in PySCF, with all electrons in x2c-TZVPPall and diffuse functions. The polarisability is the electronic part alone, from the dipole in small static fields."}, "checks_against_measurements": ["On 1 measured peak cross section of a transition metal's compound, BEB on Hartree–Fock's levels is off by 0.30 Å² (2.0%), but that is too few to judge. BEB on G₀W₀'s levels is off by 9.7%.", "The rates, and the cross sections away from the peak, aren't checked.", "On 23 measured first photoelectron bands of transition metals' compounds (mostly closed shells), G₀W₀ is off by a mean of 0.25 eV (2.6%) and at most 0.7 eV, which passes the limit of 5% that was set beforehand. Their deeper levels aren't checked.", "On 16 measured polarisabilities (of hydrides, halides, three metallocenes and OsO4), ωB97M-V is off by a mean of 0.31 Å³ (3.6%), which passes the limit of 6% that was set beforehand, as do its trends. It had no case like this one, so this counts as unchecked."], "vertical_ionisation_energy_eV": {"ωB97M-V": 10.64, "PBE0-D3(BJ)": 10.07, "r²SCAN-D4": 9.74, "B2GP-PLYP-D3(BJ)": 10.52}, "Hartree–Fock_orbitals_[binding_eV,kinetic_eV,electrons]": [[10.9, 28.9, 2], [11.6, 23.2, 2, "moved to the ionisation energy"], [11.8, 26.3, 2], [12.1, 22.4, 4], [12.3, 22.1, 4], [12.4, 27.7, 2], [12.8, 27.1, 4], [13.4, 25.1, 2], [14.3, 45.3, 2], [15.7, 38.3, 2], [16.7, 29.6, 2], [17.5, 38.0, 2], [17.8, 33.0, 2], [19.1, 35.1, 2], [19.7, 42.3, 2], [21.2, 27.9, 2], [24.9, 42.4, 4], [28.2, 15.6, 6], [29.8, 44.0, 2], [31.1, 44.4, 2], [36.2, 49.6, 2], [45.3, 56.8, 6], [73.0, 32.6, 2], [307.9, 435.9, 10], [425.8, 601.9, 2]], "BEB_cross_section_Å²": {"12 eV": 0.334, "15 eV": 3.22, "20 eV": 8.43, "30 eV": 15.8, "50 eV": 22.0, "70 eV": 23.3, "100 eV": 22.7, "200 eV": 18.0, "500 eV": 10.6, "1000 eV": 6.4}, "its_peak": {"eV": 74, "Å²": 23.4}, "BEB_rate_coefficient_for_Maxwellian_electrons_m³_per_s": {"kT = 2 eV": {"value": 4.2e-16, "with_the_methods'_highest_and_lowest_ionisation_energies": [4.2e-16, 5e-16]}, "kT = 3 eV": {"value": 4.1e-15, "with_the_methods'_highest_and_lowest_ionisation_energies": [4.1e-15, 4.5e-15]}, "kT = 5 eV": {"value": 2.9e-14, "with_the_methods'_highest_and_lowest_ionisation_energies": [2.9e-14, 3.1e-14]}, "kT = 10 eV": {"value": 1.6e-13, "with_the_methods'_highest_and_lowest_ionisation_energies": [1.6e-13, 1.6e-13]}}, "on_G₀W₀'s_levels": {"G₀W₀_levels_[binding_eV,kinetic_eV,electrons,make-up]": [[10.9, 24.6, 4, "88% Cl 3p"], [11.1, 28.9, 2, "71% C 2p, 25% Cl 3p"], [11.3, 23.0, 4, "93% Cl 3p"], [11.5, 23.3, 4, "85% Cl 3p"], [11.9, 28.8, 4, "86% Cl 3p"], [12.0, 32.6, 2, "66% C 2p, 24% N 2p"], [12.4, 26.7, 2, "84% Cl 3p"], [12.7, 46.0, 2, "40% N 2p, 31% C 2p"], [14.4, 39.0, 2, "61% C 2p, 29% H 1s"], [15.3, 30.8, 2, "59% C 2p, 35% N 2p"], [15.8, 39.0, 2, "50% C 2p, 23% N 2p"], [16.3, 33.7, 2, "71% C 2p, 24% H 1s"], [17.5, 35.8, 2, "41% C 2p, 37% H 1s"], [17.6, 42.6, 2, "74% C 2p"], [19.2, 28.0, 2, "53% C 2p, 24% H 1s"], [22.0, 43.2, 4, "42% C 2p, 29% C 2s"], [23.5, 15.8, 6, "90% Cl 3s"], [25.7, 45.0, 2, "59% C 2s"], [26.6, 45.6, 2, "55% C 2s, 26% C 2p"], [30.7, 50.3, 2, "38% N 2s, 33% C 2s"], [39.4, 56.2, 6, "98% Sc 3p"], [62.6, 32.3, 2, "98% Sc 3s", "DFT's"], [281.8, 435.4, 10, "99% C 1s", "DFT's"], [394.4, 601.3, 2, "100% N 1s", "DFT's"]], "BEB_cross_section_Å²": {"12 eV": 0.668, "15 eV": 4.34, "20 eV": 10.3, "30 eV": 18.7, "50 eV": 25.3, "70 eV": 26.5, "100 eV": 25.6, "200 eV": 20.1, "500 eV": 11.7, "1000 eV": 7.06}, "its_peak": {"eV": 72, "Å²": 26.5}, "BEB_rate_coefficient_for_Maxwellian_electrons_m³_per_s": {"kT = 2 eV": 5.8e-16, "kT = 3 eV": 5.3e-15, "kT = 5 eV": 3.6e-14, "kT = 10 eV": 1.9e-13}, "agreement": "Its first level, at 10.82 eV, is 2% above ωB97M-V's vertical ionisation energy without its spin–orbit shift. Its peak is 14% above that on Hartree–Fock's levels, and its rate at kT = 3 eV is 31% above theirs."}, "in_ωB97M-V": {"dipole_moment_D": 8.58, "mean_polarisability_Å³": 20.6}, "atoms_in_ωB97X-D3(BJ)_Å": "Sc 0.000 0.000 0.000; Cl 0.487 -1.578 -1.610; Cl -0.004 -0.653 2.204; Cl -1.534 1.633 -0.509; C 1.952 2.230 0.818; C 3.075 3.044 0.890; C 4.151 2.774 0.044; C 4.065 1.701 -0.843; C 2.906 0.933 -0.854; N 1.875 1.198 -0.038; H 1.081 2.397 1.458; H 3.100 3.874 1.599; H 5.050 3.395 0.076; H 4.885 1.455 -1.522; H 2.780 0.081 -1.526", "run_times": ["ωB97X-D3(BJ) relaxations of a neutral species, with its vibrations, and its single points in four functionals and with spin–orbit coupling, and its ions at that structure, its Hartree–Fock orbitals and its dipole in small fields, in PySCF (15 atoms): 1,085 s on 8 vCPUs (AMD EPYC).", "ωB97X-D3(BJ) single points of a neutral and its cation, with the neutral's Hartree–Fock orbitals and G0W0 levels, in PySCF (15 atoms): 350 s on 8 vCPUs (AMD EPYC)."]}